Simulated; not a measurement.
{"formula": "BeCN2", "space_group": "Cm", "property": "large polarons", "method": {"name": "r²SCAN+rVV10, by Fröhlich's model and Feynman's solution of it, from the band masses, the Born charges and the vibrations at Γ, with the response to a field in r²SCAN", "program": "dft", "known_error": "In our tests on six simple semiconductors and halides, the electrons' coupling lay within 20% of the value that follows from measurements in five (listed by Devreese, arXiv:cond-mat/0004497) and was half of it in CuCl (whose measured phonon we took from memory), and holes, edges of d or f bands and compounds of Pb, Bi or Po weren't tested."}, "notes": ["Masses are in electron masses, at the polar phonons' energy from each band edge, and α is the Fröhlich coupling. The model leaves out short-range forces, which can trap a carrier whatever its α.", "Here k is in the reciprocal vectors of the cell that is given.", "The remaining notes are on the crystal's structure and ground state.", "The gap in r²SCAN+rVV10 is typically 20 to 30% too narrow, by our tests."], "caution": "The crystal's structure or ground state is in some doubt; see the notes after the results.", "values": {"electron_frohlich_coupling": 1.18, "electron_polaron_binding_meV": 142, "electron_polaron_mass_m_e": 1.6, "hole_frohlich_coupling": 1.35, "hole_polaron_binding_meV": 154, "hole_polaron_mass_m_e": 1.5, "mean_longitudinal_polar_phonon_meV": 127}, "structure": {"cell": {"a": 6.622, "b": 2.461, "c": 4.56, "beta": 107.24}, "sites": [["Be", "2a", 0, 0, 0], ["C", "2a", 0.4977, 0, 0.4811], ["N", "2a", 0.0003, 0, 0.6427], ["N", "2a", 0.494, 0, 0.1969]], "relaxed_in": "r²SCAN+rVV10", "starting_structure": "a calculated one from the Alexandria database"}, "ground_state": {"method": "r²SCAN+rVV10", "program": "dft", "energy_above_hull_meV_per_atom": 117, "magnetic_order": "none"}, "notes_on_the_results": {"notes": ["ε∞ is 4.09 and ε₀ is 6.30, and 1/ε∞ − 1/ε₀, as a mean over directions, is 0.0874. The longitudinal polar modes that screen most lie between 56 and 211 meV. One mean stands for them only roughly.", "Electrons, at the zone-boundary point k = (0.5, 0.5, −0.5): the conductivity mass is 1.2, and α uses ⟨√m⟩² = 1.4. Summed over the polar modes, α is 1.18, and with a mean phonon of 118 meV the length √(ħ/2mω) is 4.8 Å. That is only a few atomic spacings, so the model's values are rough. The polaron is bound by 142 meV, and its mass is 1.6. With the band's anisotropy, the coupling adds to the polaron's mass, to first order, as α = 1.38 would in a round band. By direction and band, the masses run from about 0.56 to 5.8 or more, so one mass stands for them only roughly.", "Holes, at Γ: the conductivity mass is 1.0, and α uses ⟨√m⟩² = 1.6. Summed over the polar modes, α is 1.35, and with a mean phonon of 112 meV the length √(ħ/2mω) is 4.6 Å. That is only a few atomic spacings, so the model's values are rough. The polaron is bound by 154 meV, and its mass is 1.5. With the band's anisotropy, the coupling adds to the polaron's mass, to first order, as α = 2.02 would in a round band. By direction and band, the masses run from about 0.40 to 29 or more, so one mass stands for them only roughly. Many carriers would lie further from the edge than the band was followed, so the conductivity mass and the polaron's mass are rough. At 0.99 Å⁻¹ from this edge the band is still within 0.05 eV of it, so these carriers' values are rough.", "Each band within 0.12 eV of an edge is calculated out to 0.4 Å⁻¹ from it, and interpolated smoothly between the calculated directions. The conductivity mass is from the carriers' mean squared speed in those bands, by Boltzmann's weights. Their kT is set to two fifths of the phonons' energy, so that a parabolic band's current would be carried at that energy.", "For the coupling and the range of masses, a band is taken as a parabola in each direction, which understates α and the polaron's mass where it flattens further out. Where it doesn't reach the phonons' energy, the parabola is fitted where it comes nearest to that, and is rough. In the coupling, a split-off band counts by its Boltzmann factor at 300 K, or is left out if it's over 0.04 eV away and flat in some direction. A polaron's mass is the conductivity mass times the factor that Feynman's whole solution gives for the ellipsoid that best fits its band.", "The remaining notes are on the crystal's structure and ground state.", "The crystal lies 117 meV per atom above another structure of this formula, one from our own calculations in space group Cmc2_1."]}, "run_times": {"this_property": ["r²SCAN+rVV10 finite-difference Γ-point phonons with their ground state (4 atoms, 240 k-points): 7 s on 16 vCPUs (AMD EPYC).", "r²SCAN DFPT permittivity and Born charges with their ground state (4 atoms, 240 k-points, further k-points of its own for the field's response): 14 s on 4 vCPUs (Intel Xeon).", "r²SCAN+rVV10 single point with band energies, 2 runs (4 atoms, 240 k-points): 8 s (bands at 189 k-points) and 8 s (bands at 105 k-points) on 4 vCPUs (Intel Xeon).", "Together these used 3.9 vCPU-minutes."]}}